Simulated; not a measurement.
{"formula": "C17H11ClO2", "space_group": "P2_1", "property": "effective masses", "method": {"name": "r²SCAN+rVV10 without spin–orbit coupling or phonons, as the bare bands' conductivity masses, averaged over each edge's carriers at 300 K", "program": "The DFT code and BoltzTraP2 26.3.1"}, "notes": ["A carrier's mass is the harmonic mean over directions.", "The distance to the next band is the least at one k-point, among the states within 0.1 eV of the edge.", "Values are capped at 50 mₑ. A heavier mass is only rough, and the interpolation's noise can make it far too light.", "Coordinates of k are in the reciprocal axes of the conventional cell.", "The remaining notes are on the crystal's structure and ground state.", "In a crystal of molecules, the gap in r²SCAN+rVV10 was typically 35 to 45% narrower than by G₀W₀ in our tests."], "caution": "Some of these results are doubtful; see the notes after them.", "structure": {"cell": {"a": 8.019, "b": 5.908, "c": 13.503, "beta": 89.76}, "sites": [["C", "2a", 0.027, 0, 0.0864], ["C", "2a", 0.0684, 0.0892, 0.8292], ["C", "2a", 0.0985, 0.6318, 0.1512], ["C", "2a", 0.1073, 0.337, 0.3953], ["C", "2a", 0.1395, 0.4614, 0.8912], ["C", "2a", 0.1464, 0.8364, 0.1086], ["C", "2a", 0.1473, 0.3463, 0.4954], ["C", "2a", 0.153, 0.1515, 0.3363], ["C", "2a", 0.188, 0.2552, 0.8489], ["C", "2a", 0.2349, 0.1637, 0.5321], ["C", "2a", 0.2393, 0.9683, 0.375], ["C", "2a", 0.281, 0.9737, 0.4755], ["C", "2a", 0.3654, 0.2198, 0.8245], ["C", "2a", 0.3685, 0.9331, 0.632], ["C", "2a", 0.367, 0.827, 0.542], ["C", "2a", 0.4277, -0.0182, 0.809], ["C", "2a", 0.4345, 0.8614, 0.725], ["H", "2a", 0.0644, 0.1583, 0.0523], ["H", "2a", 0.0398, 0.477, 0.3626], ["H", "2a", 0.1068, 0.9289, 0.7972], ["H", "2a", 0.112, 0.4882, 0.5417], ["H", "2a", 0.1196, 0.1502, 0.2587], ["H", "2a", 0.192, 0.5056, 0.1685], ["H", "2a", 0.2342, 0.587, 0.9071], ["H", "2a", 0.2771, 0.8686, 0.0937], ["H", "2a", 0.2746, 0.8265, 0.3284], ["H", "2a", 0.4199, 0.663, 0.5265], ["H", "2a", 0.4919, 0.6954, 0.7259], ["O", "2a", 0.289, 0.14, 0.6274], ["O", "2a", 0.4663, 0.3738, 0.8217], ["Cl", "2a", 0.5086, 0.8769, 0.9188]], "relaxed_in": "r²SCAN+rVV10", "starting_structure": "a measured one from the Crystallography Open Database"}, "values": {"electron_mass_mₑ": 5.6, "electron_masses_by_direction_mₑ": {"along b": 2.4, "along a": 9.3, "along c": "over 50"}, "electron_density_of_states_mass_mₑ": 7.6, "effective_density_of_conduction_states_at_300_K_per_cm3": 5.2e+20, "conduction_bottom_at": "zone-boundary point k = (0, 0.5, 0.5)", "distance_to_the_next_conduction_band_eV": 0.0, "hole_mass_mₑ": 17, "hole_masses_by_direction_mₑ": {"along c": 11, "along b": 21, "along a": 24}, "hole_density_of_states_mass_mₑ": 15, "effective_density_of_valence_states_at_300_K_per_cm3": 1.5e+21, "valence_top_at": "near k = (0.5, 0.21, 0)", "distance_to_the_next_valence_band_eV": 0.0}, "ground_state": {"method": "r²SCAN+rVV10", "program": "dft", "energy_above_hull_meV_per_atom": 255, "magnetic_order": "none"}, "notes_on_the_results": {"notes": ["Electrons, whose edge lies at the zone-boundary point k = (0, 0.5, 0.5): 2.37 mₑ along b, 9.29 along a and 580 along c, with a harmonic mean of 5.64. Their density-of-states mass, with all bands and valleys, is 7.55 mₑ. Two bands meet at the edge, to within 5 meV.", "HSE06 puts the valence top at zone-boundary point k = (0.5, 0, 0), so the holes' masses may differ from these.", "The remaining notes are on the crystal's structure and ground state.", "Its volume ends 8% smaller than in the measured structure from which it began. The calculation leaves out thermal and zero-point expansion."], "on_the_method": {"known_error": "We have no test on crystals of molecules or on bands as narrow as its electrons' and holes', whose masses depend strongly on the functional, and whose real carriers often hop as small polarons."}}, "run_times": {"this_property": ["r²SCAN+rVV10 single point with band energies, 6 runs (62 atoms, 18 k-points): from 14 s (bands at 1 k-point) to 6.5 min (bands at 320 k-points) on 16 vCPUs, summing to 11 min.", "BoltzTraP2, band interpolation and Boltzmann transport (62 atoms, 4 bands, 299 irreducible k-points): 4 s on 4 vCPUs (Intel Xeon).", "Together these used 2.9 vCPU-hours."]}}